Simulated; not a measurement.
{"series": "Ions by the loss of X from ScCl2X, in the gas", "what_changes": "the ligand X", "about": "These values are gathered from the members' own records, and the series may have further members that aren't given here. A pair of members is compared in the methods that have both. The methods disagree on it if two put it in opposite orders, each by more than any stated margin, and it's otherwise too close to tell if one is within that margin. Signs are counted likewise. A percentage is null where the mean size is within the margin. Agreement between methods doesn't show that they're right.", "quantities": [{"quantity": "the threshold at 0 K of dissociative attachment, with the electron on what is lost, in eV", "methods_and_checks": ["A threshold is the least energy that an electron has to bring for the parts at rest, with no barrier or resonance calculated, and a negative one means that the step gives out energy. Single points in PySCF, in a triple-zeta basis with diffuse functions (quadruple zeta for CCSD(T)), on ωB97X-D3(BJ) structures, with a shared spin–orbit shift and, unless the value is vertical, zero-point energy. A member may never have been made. Each ion has the lowest form that any start reached. Other isomers weren't searched for, and may lie lower. Thresholds of attachment aren't checked against measurements."], "members": [{"member": "e⁻ + ScHCl2 → ScCl2 + H⁻ (X = H)", "ωB97M-V": 2.21, "PBE0-D3(BJ)": 2.36, "r²SCAN-D4": 2.3, "B2GP-PLYP-D3(BJ)": 2.54, "CCSD(T)": 2.54}, {"member": "e⁻ + ScEtCl2 → ScCl2 + C2H5⁻ (X = Et)", "note": "ScEtCl2 has 1 further Sc–C contact at a bonding distance (2.51 Å) and 1 further Sc–H contact at a bonding distance (2.12 Å). ωB97M-V is 0.37 eV from CCSD(T) for this value, so the main value is unsure.", "ωB97M-V": 3.1, "PBE0-D3(BJ)": 3.28, "r²SCAN-D4": 3.26, "B2GP-PLYP-D3(BJ)": 3.35, "CCSD(T)": 3.46}, {"member": "e⁻ + Sc(iPr)Cl2 → ScCl2 + iPr⁻ (X = iPr, isopropyl)", "note": "Sc(iPr)Cl2 has 1 further Sc–C contact at a bonding distance (2.47 Å) and 1 further Sc–H contact at a bonding distance (2.19 Å). ωB97M-V is 0.37 eV from CCSD(T) for this value, so the main value is unsure.", "ωB97M-V": 2.94, "PBE0-D3(BJ)": 3.11, "r²SCAN-D4": 3.04, "B2GP-PLYP-D3(BJ)": 3.19, "CCSD(T)": 3.31}, {"member": "e⁻ + Sc(tBu)Cl2 → ScCl2 + tBu⁻ (X = tBu, tert-butyl)", "note": "Sc(tBu)Cl2 has 1 further Sc–C contact at a bonding distance (2.39 Å). ωB97M-V is 0.35 eV from CCSD(T) for this value, so the main value is unsure.", "ωB97M-V": 2.71, "PBE0-D3(BJ)": 2.86, "r²SCAN-D4": 2.76, "B2GP-PLYP-D3(BJ)": 2.94, "CCSD(T)": 3.07}, {"member": "e⁻ + Sc(vinyl)Cl2 → ScCl2 + C2H3⁻ (X = vinyl, vinyl)", "note": "Sc(vinyl)Cl2 has 1 further Sc–C contact at a bonding distance (2.43 Å) and 1 further Sc–H contact at a bonding distance (2.16 Å). ωB97M-V is 0.42 eV from CCSD(T) for this value, so the main value is unsure.", "ωB97M-V": 2.81, "PBE0-D3(BJ)": 3.0, "r²SCAN-D4": 2.99, "B2GP-PLYP-D3(BJ)": 3.1, "CCSD(T)": 3.22}, {"member": "e⁻ + ScPhCl2 → ScCl2 + Ph⁻ (X = Ph)", "note": "ScPhCl2 has 1 further Sc–C contact at a bonding distance (2.47 Å) and 1 further Sc–H contact at a bonding distance (2.22 Å). ωB97M-V is 0.47 eV from CCSD(T) for this value, so the main value is unsure.", "ωB97M-V": 2.3, "PBE0-D3(BJ)": 2.53, "r²SCAN-D4": 2.53, "B2GP-PLYP-D3(BJ)": 2.63, "CCSD(T)": 2.78}, {"member": "e⁻ + Sc(SiH3)Cl2 → ScCl2 + SiH3⁻ (X = SiH3, silyl)", "note": "ωB97M-V is 0.40 eV from CCSD(T) for this value, so the main value is unsure.", "ωB97M-V": 0.91, "PBE0-D3(BJ)": 1.11, "r²SCAN-D4": 1.05, "B2GP-PLYP-D3(BJ)": 1.28, "CCSD(T)": 1.31}, {"member": "e⁻ + Sc(SiMe3)Cl2 → ScCl2 + SiMe3⁻ (X = SiMe3, trimethylsilyl)", "note": "ωB97M-V is 0.37 eV from CCSD(T) for this value, so the main value is unsure.", "ωB97M-V": 1.35, "PBE0-D3(BJ)": 1.59, "r²SCAN-D4": 1.49, "B2GP-PLYP-D3(BJ)": 1.67, "CCSD(T)": 1.72}, {"member": "e⁻ + ScFCl2 → ScCl2 + F⁻ (X = F)", "note": "ωB97M-V is 0.39 eV from CCSD(T) for this value, so the main value is unsure.", "ωB97M-V": 3.34, "PBE0-D3(BJ)": 3.47, "r²SCAN-D4": 3.55, "B2GP-PLYP-D3(BJ)": 3.53, "CCSD(T)": 3.73}, {"member": "e⁻ + ScCl3 → ScCl2 + Cl⁻ (X = Cl)", "note": "ωB97M-V is 0.43 eV from CCSD(T) for this value, so the main value is unsure.", "ωB97M-V": 1.51, "PBE0-D3(BJ)": 1.68, "r²SCAN-D4": 1.71, "B2GP-PLYP-D3(BJ)": 1.8, "CCSD(T)": 1.93}, {"member": "e⁻ + ScCl2Br → ScCl2 + Br⁻ (X = Br)", "note": "ωB97M-V is 0.40 eV from CCSD(T) for this value, so the main value is unsure.", "ωB97M-V": 1.11, "PBE0-D3(BJ)": 1.29, "r²SCAN-D4": 1.31, "B2GP-PLYP-D3(BJ)": 1.43, "CCSD(T)": 1.51}, {"member": "e⁻ + ScCl2I → ScCl2 + I⁻ (X = I)", "note": "ωB97M-V is 0.40 eV from CCSD(T) for this value, so the main value is unsure.", "ωB97M-V": 0.59, "PBE0-D3(BJ)": 0.8, "r²SCAN-D4": 0.8, "B2GP-PLYP-D3(BJ)": 0.99, "CCSD(T)": 0.99}, {"member": "e⁻ + ScCl2(NCO) → ScCl2 + NCO⁻ (X = NCO, isocyanato)", "note": "ωB97M-V is 0.38 eV from CCSD(T) for this value, so the main value is unsure.", "ωB97M-V": 1.65, "PBE0-D3(BJ)": 1.85, "r²SCAN-D4": 1.88, "B2GP-PLYP-D3(BJ)": 1.92, "CCSD(T)": 2.03}, {"member": "e⁻ + ScCl2(NHMe) → ScCl2 + NHMe⁻ (X = NHMe, methylamido)", "note": "ωB97M-V is 0.40 eV from CCSD(T) for this value, so the main value is unsure.", "ωB97M-V": 3.65, "PBE0-D3(BJ)": 3.82, "r²SCAN-D4": 3.78, "B2GP-PLYP-D3(BJ)": 3.93, "CCSD(T)": 4.05}, {"member": "e⁻ + ScCl2(NHtBu) → ScCl2 + NHtBu⁻ (X = NHtBu, tert-butylamido)", "note": "ωB97M-V is 0.41 eV from CCSD(T) for this value, so the main value is unsure.", "ωB97M-V": 3.39, "PBE0-D3(BJ)": 3.56, "r²SCAN-D4": 3.49, "B2GP-PLYP-D3(BJ)": 3.68, "CCSD(T)": 3.8}, {"member": "e⁻ + ScCl2(NMe2) → ScCl2 + NMe2⁻ (X = NMe2, dimethylamido)", "note": "ωB97M-V is 0.45 eV from CCSD(T) for this value, so the main value is unsure.", "ωB97M-V": 3.35, "PBE0-D3(BJ)": 3.48, "r²SCAN-D4": 3.42, "B2GP-PLYP-D3(BJ)": 3.66, "CCSD(T)": 3.81}, {"member": "e⁻ + ScCl2(NEtMe) → ScCl2 + NEtMe⁻ (X = NEtMe, ethylmethylamido)", "note": "ωB97M-V is 0.46 eV from CCSD(T) for this value, so the main value is unsure.", "ωB97M-V": 3.21, "PBE0-D3(BJ)": 3.35, "r²SCAN-D4": 3.28, "B2GP-PLYP-D3(BJ)": 3.52, "CCSD(T)": 3.67}, {"member": "e⁻ + ScCl2(NEt2) → ScCl2 + NEt2⁻ (X = NEt2, diethylamido)", "note": "ScCl2(NEt2) has 1 further Sc–C contact at a bonding distance (2.62 Å). ωB97M-V is 0.51 eV from CCSD(T) for this value, so the main value is unsure.", "ωB97M-V": 3.15, "PBE0-D3(BJ)": 3.3, "r²SCAN-D4": 3.2, "B2GP-PLYP-D3(BJ)": 3.48, "CCSD(T)": 3.66}, {"member": "e⁻ + ScCl2(NiPr2) → ScCl2 + NiPr2⁻ (X = NiPr2, diisopropylamido)", "note": "ScCl2(NiPr2) has 2 further Sc–C contacts at a bonding distance (2.78, 2.79 Å).", "ωB97M-V": 3.21, "PBE0-D3(BJ)": 3.37, "r²SCAN-D4": 3.26, "B2GP-PLYP-D3(BJ)": 3.54}, {"member": "e⁻ + ScCl2(OMe) → ScCl2 + OCH3⁻ (X = OMe, methoxo)", "note": "ωB97M-V is 0.46 eV from CCSD(T) for this value, so the main value is unsure.", "ωB97M-V": 3.51, "PBE0-D3(BJ)": 3.6, "r²SCAN-D4": 3.6, "B2GP-PLYP-D3(BJ)": 3.8, "CCSD(T)": 3.97}, {"member": "e⁻ + ScCl2(OEt) → ScCl2 + OEt⁻ (X = OEt, ethoxo)", "note": "ωB97M-V is 0.46 eV from CCSD(T) for this value, so the main value is unsure.", "ωB97M-V": 3.41, "PBE0-D3(BJ)": 3.5, "r²SCAN-D4": 3.48, "B2GP-PLYP-D3(BJ)": 3.7, "CCSD(T)": 3.87}, {"member": "e⁻ + ScCl2(OiPr) → ScCl2 + OiPr⁻ (X = OiPr, isopropoxo)", "note": "ωB97M-V is 0.46 eV from CCSD(T) for this value, so the main value is unsure.", "ωB97M-V": 3.34, "PBE0-D3(BJ)": 3.45, "r²SCAN-D4": 3.41, "B2GP-PLYP-D3(BJ)": 3.63, "CCSD(T)": 3.8}, {"member": "e⁻ + ScCl2(OtBu) → ScCl2 + OtBu⁻ (X = OtBu, tert-butoxo)", "note": "ωB97M-V is 0.46 eV from CCSD(T) for this value, so the main value is unsure.", "ωB97M-V": 3.34, "PBE0-D3(BJ)": 3.46, "r²SCAN-D4": 3.41, "B2GP-PLYP-D3(BJ)": 3.65, "CCSD(T)": 3.8}, {"member": "e⁻ + ScCl2(OSiMe3) → ScCl2 + OSiMe3⁻ (X = OSiMe3, trimethylsiloxo)", "note": "ωB97M-V is 0.40 eV from CCSD(T) for this value, so the main value is unsure.", "ωB97M-V": 2.86, "PBE0-D3(BJ)": 3.02, "r²SCAN-D4": 2.98, "B2GP-PLYP-D3(BJ)": 3.15, "CCSD(T)": 3.26}, {"member": "e⁻ + ScCl2(SH) → ScCl2 + SH⁻ (X = SH, sulfanyl)", "note": "ωB97M-V is 0.39 eV from CCSD(T) for this value, so the main value is unsure.", "ωB97M-V": 1.6, "PBE0-D3(BJ)": 1.81, "r²SCAN-D4": 1.82, "B2GP-PLYP-D3(BJ)": 1.92, "CCSD(T)": 1.99}, {"member": "e⁻ + ScCl2(SMe) → ScCl2 + SMe⁻ (X = SMe, methanethiolato)", "note": "ωB97M-V is 0.41 eV from CCSD(T) for this value, so the main value is unsure.", "ωB97M-V": 1.81, "PBE0-D3(BJ)": 2.05, "r²SCAN-D4": 2.06, "B2GP-PLYP-D3(BJ)": 2.16, "CCSD(T)": 2.21}], "agreement": {"margin": 0.05, "all methods": {"on_each_member's_sign": {"agree": 26, "disagree": 0}, "on_each_pair's_order": {"agree": 296, "disagree": 7, "too_close_to_tell": 22}}, "PBE0-D3(BJ) against ωB97M-V": {"on_each_member's_sign": {"agree": 26, "disagree": 0}, "on_each_pair's_order": {"agree": 304, "disagree": 0, "too_close_to_tell": 21}, "mean_difference": 0.167, "mean_absolute_difference_as_percent_of_the_mean_size": 6.5, "mean_absolute_difference_in_changes_between_members_as_percent_of_their_mean_size": 4.6}, "r²SCAN-D4 against ωB97M-V": {"on_each_member's_sign": {"agree": 26, "disagree": 0}, "on_each_pair's_order": {"agree": 305, "disagree": 1, "too_close_to_tell": 19}, "mean_difference": 0.135, "mean_absolute_difference_as_percent_of_the_mean_size": 5.3, "mean_absolute_difference_in_changes_between_members_as_percent_of_their_mean_size": 7.4}, "B2GP-PLYP-D3(BJ) against ωB97M-V": {"on_each_member's_sign": {"agree": 26, "disagree": 0}, "on_each_pair's_order": {"agree": 303, "disagree": 0, "too_close_to_tell": 22}, "mean_difference": 0.301, "mean_absolute_difference_as_percent_of_the_mean_size": 11.8, "mean_absolute_difference_in_changes_between_members_as_percent_of_their_mean_size": 4.5}, "CCSD(T) against ωB97M-V": {"on_each_member's_sign": {"agree": 25, "disagree": 0}, "on_each_pair's_order": {"agree": 284, "disagree": 0, "too_close_to_tell": 16}, "mean_difference": 0.414, "mean_absolute_difference_as_percent_of_the_mean_size": 16.4, "mean_absolute_difference_in_changes_between_members_as_percent_of_their_mean_size": 4.7}}}, {"quantity": "the threshold at 0 K of dissociative ionisation, in eV", "methods_and_checks": ["A threshold is the least energy that an electron has to bring for the parts at rest, with no barrier or resonance calculated, and a negative one means that the step gives out energy. Single points in PySCF, in a triple-zeta basis with diffuse functions (quadruple zeta for CCSD(T)), on ωB97X-D3(BJ) structures, with a shared spin–orbit shift and, unless the value is vertical, zero-point energy. A member may never have been made. Each ion has the lowest form that any start reached. Other isomers weren't searched for, and may lie lower. The check that follows covers only the members that are marked as within it. On 16 measured thresholds of dissociative ionisation (of halomethanes, three hydrides and three carbonyls), ωB97M-V is off by a mean of 0.25 eV (2.1%), which passes the limit of 3% that was set beforehand, as do its trends."], "members": [{"member": "e⁻ + ScHCl2 → ScCl2⁺ + H + 2 e⁻ (X = H)", "ωB97M-V": 10.14, "PBE0-D3(BJ)": 9.95, "r²SCAN-D4": 9.91, "B2GP-PLYP-D3(BJ)": 10.06, "CCSD(T)": 10.19}, {"member": "e⁻ + ScEtCl2 → ScCl2⁺ + C2H5 + 2 e⁻ (X = Et)", "note": "ScEtCl2 has 1 further Sc–C contact at a bonding distance (2.51 Å) and 1 further Sc–H contact at a bonding distance (2.12 Å).", "ωB97M-V": 10.02, "PBE0-D3(BJ)": 9.91, "r²SCAN-D4": 9.75, "B2GP-PLYP-D3(BJ)": 10.02, "CCSD(T)": 10.16}, {"member": "e⁻ + Sc(iPr)Cl2 → ScCl2⁺ + iPr + 2 e⁻ (X = iPr, isopropyl)", "note": "Sc(iPr)Cl2 has 1 further Sc–C contact at a bonding distance (2.47 Å) and 1 further Sc–H contact at a bonding distance (2.19 Å).", "ωB97M-V": 9.82, "PBE0-D3(BJ)": 9.71, "r²SCAN-D4": 9.56, "B2GP-PLYP-D3(BJ)": 9.85, "CCSD(T)": 10.01}, {"member": "e⁻ + Sc(tBu)Cl2 → ScCl2⁺ + tBu + 2 e⁻ (X = tBu, tert-butyl)", "note": "Sc(tBu)Cl2 has 1 further Sc–C contact at a bonding distance (2.39 Å).", "ωB97M-V": 9.75, "PBE0-D3(BJ)": 9.63, "r²SCAN-D4": 9.47, "B2GP-PLYP-D3(BJ)": 9.81, "CCSD(T)": 9.97}, {"member": "e⁻ + Sc(vinyl)Cl2 → ScCl2⁺ + C2H3 + 2 e⁻ (X = vinyl, vinyl)", "note": "Sc(vinyl)Cl2 has 1 further Sc–C contact at a bonding distance (2.43 Å) and 1 further Sc–H contact at a bonding distance (2.16 Å).", "ωB97M-V": 10.68, "PBE0-D3(BJ)": 10.54, "r²SCAN-D4": 10.39, "B2GP-PLYP-D3(BJ)": 10.71, "CCSD(T)": 10.81}, {"member": "e⁻ + ScPhCl2 → ScCl2⁺ + Ph + 2 e⁻ (X = Ph)", "note": "ScPhCl2 has 1 further Sc–C contact at a bonding distance (2.47 Å) and 1 further Sc–H contact at a bonding distance (2.22 Å).", "ωB97M-V": 10.6, "PBE0-D3(BJ)": 10.46, "r²SCAN-D4": 10.32, "B2GP-PLYP-D3(BJ)": 10.71, "CCSD(T)": 10.81}, {"member": "e⁻ + Sc(SiH3)Cl2 → ScCl2⁺ + SiH3 + 2 e⁻ (X = SiH3, silyl)", "ωB97M-V": 9.52, "PBE0-D3(BJ)": 9.44, "r²SCAN-D4": 9.25, "B2GP-PLYP-D3(BJ)": 9.54, "CCSD(T)": 9.6}, {"member": "e⁻ + Sc(SiMe3)Cl2 → ScCl2⁺ + SiMe3 + 2 e⁻ (X = SiMe3, trimethylsilyl)", "ωB97M-V": 9.44, "PBE0-D3(BJ)": 9.32, "r²SCAN-D4": 9.11, "B2GP-PLYP-D3(BJ)": 9.45, "CCSD(T)": 9.55}, {"member": "e⁻ + ScFCl2 → ScCl2⁺ + F + 2 e⁻ (X = F)", "ωB97M-V": 13.85, "PBE0-D3(BJ)": 13.7, "r²SCAN-D4": 13.78, "B2GP-PLYP-D3(BJ)": 13.89, "CCSD(T)": 14.0}, {"member": "e⁻ + ScCl3 → ScCl2⁺ + Cl + 2 e⁻ (X = Cl)", "ωB97M-V": 12.27, "PBE0-D3(BJ)": 12.21, "r²SCAN-D4": 12.22, "B2GP-PLYP-D3(BJ)": 12.32, "CCSD(T)": 12.38}, {"member": "e⁻ + ScCl2Br → ScCl2⁺ + Br + 2 e⁻ (X = Br)", "ωB97M-V": 11.51, "PBE0-D3(BJ)": 11.56, "r²SCAN-D4": 11.58, "B2GP-PLYP-D3(BJ)": 11.68, "CCSD(T)": 11.69}, {"member": "e⁻ + ScCl2I → ScCl2⁺ + I + 2 e⁻ (X = I)", "ωB97M-V": 10.68, "PBE0-D3(BJ)": 10.78, "r²SCAN-D4": 10.75, "B2GP-PLYP-D3(BJ)": 10.92, "CCSD(T)": 10.85}, {"member": "e⁻ + ScCl2(NCO) → ScCl2⁺ + NCO + 2 e⁻ (X = NCO, isocyanato)", "ωB97M-V": 12.3, "PBE0-D3(BJ)": 12.27, "r²SCAN-D4": 12.17, "B2GP-PLYP-D3(BJ)": 12.53, "CCSD(T)": 12.53}, {"member": "e⁻ + ScCl2(NHMe) → ScCl2⁺ + NHMe + 2 e⁻ (X = NHMe, methylamido)", "ωB97M-V": 11.21, "PBE0-D3(BJ)": 11.1, "r²SCAN-D4": 10.97, "B2GP-PLYP-D3(BJ)": 11.3, "CCSD(T)": 11.41}, {"member": "e⁻ + ScCl2(NHtBu) → ScCl2⁺ + NHtBu + 2 e⁻ (X = NHtBu, tert-butylamido)", "ωB97M-V": 11.3, "PBE0-D3(BJ)": 11.18, "r²SCAN-D4": 11.06, "B2GP-PLYP-D3(BJ)": 11.42, "CCSD(T)": 11.53}, {"member": "e⁻ + ScCl2(NMe2) → ScCl2⁺ + NMe2 + 2 e⁻ (X = NMe2, dimethylamido)", "ωB97M-V": 10.99, "PBE0-D3(BJ)": 10.89, "r²SCAN-D4": 10.76, "B2GP-PLYP-D3(BJ)": 11.13, "CCSD(T)": 11.24}, {"member": "e⁻ + ScCl2(NEtMe) → ScCl2⁺ + NEtMe + 2 e⁻ (X = NEtMe, ethylmethylamido)", "ωB97M-V": 10.95, "PBE0-D3(BJ)": 10.86, "r²SCAN-D4": 10.72, "B2GP-PLYP-D3(BJ)": 11.1, "CCSD(T)": 11.22}, {"member": "e⁻ + ScCl2(NEt2) → ScCl2⁺ + NEt2 + 2 e⁻ (X = NEt2, diethylamido)", "note": "ScCl2(NEt2) has 1 further Sc–C contact at a bonding distance (2.62 Å).", "ωB97M-V": 10.98, "PBE0-D3(BJ)": 10.89, "r²SCAN-D4": 10.74, "B2GP-PLYP-D3(BJ)": 11.16, "CCSD(T)": 11.31}, {"member": "e⁻ + ScCl2(NiPr2) → ScCl2⁺ + NiPr2 + 2 e⁻ (X = NiPr2, diisopropylamido)", "note": "ScCl2(NiPr2) has 2 further Sc–C contacts at a bonding distance (2.78, 2.79 Å).", "ωB97M-V": 11.12, "PBE0-D3(BJ)": 11.02, "r²SCAN-D4": 10.86, "B2GP-PLYP-D3(BJ)": 11.29}, {"member": "e⁻ + ScCl2(OMe) → ScCl2⁺ + OCH3 + 2 e⁻ (X = OMe, methoxo)", "ωB97M-V": 12.14, "PBE0-D3(BJ)": 11.99, "r²SCAN-D4": 11.92, "B2GP-PLYP-D3(BJ)": 12.31, "CCSD(T)": 12.43}, {"member": "e⁻ + ScCl2(OEt) → ScCl2⁺ + OEt + 2 e⁻ (X = OEt, ethoxo)", "note": "OEt keeps 1 imaginary mode, of up to 64i cm⁻¹, which pushing the atoms that way didn't remove.", "ωB97M-V": 12.13, "PBE0-D3(BJ)": 11.98, "r²SCAN-D4": 11.91, "B2GP-PLYP-D3(BJ)": 12.32, "CCSD(T)": 12.45}, {"member": "e⁻ + ScCl2(OiPr) → ScCl2⁺ + OiPr + 2 e⁻ (X = OiPr, isopropoxo)", "ωB97M-V": 12.24, "PBE0-D3(BJ)": 12.09, "r²SCAN-D4": 12.02, "B2GP-PLYP-D3(BJ)": 12.42, "CCSD(T)": 12.55}, {"member": "e⁻ + ScCl2(OtBu) → ScCl2⁺ + OtBu + 2 e⁻ (X = OtBu, tert-butoxo)", "ωB97M-V": 12.29, "PBE0-D3(BJ)": 12.14, "r²SCAN-D4": 12.06, "B2GP-PLYP-D3(BJ)": 12.49, "CCSD(T)": 12.61}, {"member": "e⁻ + ScCl2(OSiMe3) → ScCl2⁺ + OSiMe3 + 2 e⁻ (X = OSiMe3, trimethylsiloxo)", "ωB97M-V": 12.92, "PBE0-D3(BJ)": 12.77, "r²SCAN-D4": 12.69, "B2GP-PLYP-D3(BJ)": 13.12, "CCSD(T)": 13.23}, {"member": "e⁻ + ScCl2(SH) → ScCl2⁺ + SH + 2 e⁻ (X = SH, sulfanyl)", "ωB97M-V": 11.04, "PBE0-D3(BJ)": 11.01, "r²SCAN-D4": 10.96, "B2GP-PLYP-D3(BJ)": 11.12, "CCSD(T)": 11.16}, {"member": "e⁻ + ScCl2(SMe) → ScCl2⁺ + SMe + 2 e⁻ (X = SMe, methanethiolato)", "ωB97M-V": 10.78, "PBE0-D3(BJ)": 10.75, "r²SCAN-D4": 10.69, "B2GP-PLYP-D3(BJ)": 10.89, "CCSD(T)": 10.94}], "agreement": {"margin": 0.05, "all methods": {"on_each_member's_sign": {"agree": 26, "disagree": 0}, "on_each_pair's_order": {"agree": 295, "disagree": 9, "too_close_to_tell": 21}}, "PBE0-D3(BJ) against ωB97M-V": {"on_each_member's_sign": {"agree": 26, "disagree": 0}, "on_each_pair's_order": {"agree": 311, "disagree": 0, "too_close_to_tell": 14}, "mean_difference": -0.0969, "mean_absolute_difference_as_percent_of_the_mean_size": 1.0, "mean_absolute_difference_in_changes_between_members_as_percent_of_their_mean_size": 5.5}, "r²SCAN-D4 against ωB97M-V": {"on_each_member's_sign": {"agree": 26, "disagree": 0}, "on_each_pair's_order": {"agree": 306, "disagree": 2, "too_close_to_tell": 17}, "mean_difference": -0.194, "mean_absolute_difference_as_percent_of_the_mean_size": 1.8, "mean_absolute_difference_in_changes_between_members_as_percent_of_their_mean_size": 8.7}, "B2GP-PLYP-D3(BJ) against ωB97M-V": {"on_each_member's_sign": {"agree": 26, "disagree": 0}, "on_each_pair's_order": {"agree": 305, "disagree": 0, "too_close_to_tell": 20}, "mean_difference": 0.111, "mean_absolute_difference_as_percent_of_the_mean_size": 1.0, "mean_absolute_difference_in_changes_between_members_as_percent_of_their_mean_size": 7.6}, "CCSD(T) against ωB97M-V": {"on_each_member's_sign": {"agree": 25, "disagree": 0}, "on_each_pair's_order": {"agree": 279, "disagree": 3, "too_close_to_tell": 18}, "mean_difference": 0.203, "mean_absolute_difference_as_percent_of_the_mean_size": 1.8, "mean_absolute_difference_in_changes_between_members_as_percent_of_their_mean_size": 7.5}}}, {"quantity": "the threshold at 0 K of dissociative attachment, with the electron on what remains, in eV", "methods_and_checks": ["A threshold is the least energy that an electron has to bring for the parts at rest, with no barrier or resonance calculated, and a negative one means that the step gives out energy. Single points in PySCF, in a triple-zeta basis with diffuse functions (quadruple zeta for CCSD(T)), on ωB97X-D3(BJ) structures, with a shared spin–orbit shift and, unless the value is vertical, zero-point energy. A member may never have been made. Each ion has the lowest form that any start reached. Other isomers weren't searched for, and may lie lower. Thresholds of attachment aren't checked against measurements."], "members": [{"member": "e⁻ + ScHCl2 → ScCl2⁻ + H (X = H)", "note": "In the reference determinant of CCSD(T), ScCl2⁻ is a mixture of spins (⟨S²⟩ is 0.34, against 0.00 for a pure singlet), which makes CCSD(T) less sure.", "ωB97M-V": 1.4, "PBE0-D3(BJ)": 1.44, "r²SCAN-D4": 1.54, "B2GP-PLYP-D3(BJ)": 1.42, "CCSD(T)": 1.51}, {"member": "e⁻ + ScEtCl2 → ScCl2⁻ + C2H5 (X = Et)", "note": "ScEtCl2 has 1 further Sc–C contact at a bonding distance (2.51 Å) and 1 further Sc–H contact at a bonding distance (2.12 Å). In the reference determinant of CCSD(T), ScCl2⁻ is a mixture of spins (⟨S²⟩ is 0.34, against 0.00 for a pure singlet), which makes CCSD(T) less sure.", "ωB97M-V": 1.28, "PBE0-D3(BJ)": 1.4, "r²SCAN-D4": 1.38, "B2GP-PLYP-D3(BJ)": 1.38, "CCSD(T)": 1.48}, {"member": "e⁻ + Sc(iPr)Cl2 → ScCl2⁻ + iPr (X = iPr, isopropyl)", "note": "Sc(iPr)Cl2 has 1 further Sc–C contact at a bonding distance (2.47 Å) and 1 further Sc–H contact at a bonding distance (2.19 Å). In the reference determinant of CCSD(T), ScCl2⁻ is a mixture of spins (⟨S²⟩ is 0.34, against 0.00 for a pure singlet), which makes CCSD(T) less sure.", "ωB97M-V": 1.08, "PBE0-D3(BJ)": 1.2, "r²SCAN-D4": 1.18, "B2GP-PLYP-D3(BJ)": 1.21, "CCSD(T)": 1.33}, {"member": "e⁻ + Sc(tBu)Cl2 → ScCl2⁻ + tBu (X = tBu, tert-butyl)", "note": "Sc(tBu)Cl2 has 1 further Sc–C contact at a bonding distance (2.39 Å). In the reference determinant of CCSD(T), ScCl2⁻ is a mixture of spins (⟨S²⟩ is 0.34, against 0.00 for a pure singlet), which makes CCSD(T) less sure.", "ωB97M-V": 1.01, "PBE0-D3(BJ)": 1.11, "r²SCAN-D4": 1.09, "B2GP-PLYP-D3(BJ)": 1.17, "CCSD(T)": 1.29}, {"member": "e⁻ + Sc(vinyl)Cl2 → ScCl2⁻ + C2H3 (X = vinyl, vinyl)", "note": "Sc(vinyl)Cl2 has 1 further Sc–C contact at a bonding distance (2.43 Å) and 1 further Sc–H contact at a bonding distance (2.16 Å). In the reference determinant of CCSD(T), ScCl2⁻ is a mixture of spins (⟨S²⟩ is 0.34, against 0.00 for a pure singlet), which makes CCSD(T) less sure.", "ωB97M-V": 1.94, "PBE0-D3(BJ)": 2.02, "r²SCAN-D4": 2.02, "B2GP-PLYP-D3(BJ)": 2.07, "CCSD(T)": 2.13}, {"member": "e⁻ + ScPhCl2 → ScCl2⁻ + Ph (X = Ph)", "note": "ScPhCl2 has 1 further Sc–C contact at a bonding distance (2.47 Å) and 1 further Sc–H contact at a bonding distance (2.22 Å). In the reference determinant of CCSD(T), ScCl2⁻ is a mixture of spins (⟨S²⟩ is 0.34, against 0.00 for a pure singlet), which makes CCSD(T) less sure.", "ωB97M-V": 1.86, "PBE0-D3(BJ)": 1.95, "r²SCAN-D4": 1.94, "B2GP-PLYP-D3(BJ)": 2.07, "CCSD(T)": 2.13}, {"member": "e⁻ + Sc(SiH3)Cl2 → ScCl2⁻ + SiH3 (X = SiH3, silyl)", "note": "In the reference determinant of CCSD(T), ScCl2⁻ is a mixture of spins (⟨S²⟩ is 0.34, against 0.00 for a pure singlet), which makes CCSD(T) less sure.", "ωB97M-V": 0.79, "PBE0-D3(BJ)": 0.93, "r²SCAN-D4": 0.88, "B2GP-PLYP-D3(BJ)": 0.9, "CCSD(T)": 0.92}, {"member": "e⁻ + Sc(SiMe3)Cl2 → ScCl2⁻ + SiMe3 (X = SiMe3, trimethylsilyl)", "note": "In the reference determinant of CCSD(T), ScCl2⁻ is a mixture of spins (⟨S²⟩ is 0.34, against 0.00 for a pure singlet), which makes CCSD(T) less sure.", "ωB97M-V": 0.7, "PBE0-D3(BJ)": 0.81, "r²SCAN-D4": 0.74, "B2GP-PLYP-D3(BJ)": 0.81, "CCSD(T)": 0.87}, {"member": "e⁻ + ScFCl2 → ScCl2⁻ + F (X = F)", "note": "In the reference determinant of CCSD(T), ScCl2⁻ is a mixture of spins (⟨S²⟩ is 0.34, against 0.00 for a pure singlet), which makes CCSD(T) less sure.", "ωB97M-V": 5.11, "PBE0-D3(BJ)": 5.19, "r²SCAN-D4": 5.4, "B2GP-PLYP-D3(BJ)": 5.25, "CCSD(T)": 5.32}, {"member": "e⁻ + ScCl3 → ScCl2⁻ + Cl (X = Cl)", "note": "In the reference determinant of CCSD(T), ScCl2⁻ is a mixture of spins (⟨S²⟩ is 0.34, against 0.00 for a pure singlet), which makes CCSD(T) less sure.", "ωB97M-V": 3.53, "PBE0-D3(BJ)": 3.7, "r²SCAN-D4": 3.84, "B2GP-PLYP-D3(BJ)": 3.68, "CCSD(T)": 3.7}, {"member": "e⁻ + ScCl2Br → ScCl2⁻ + Br (X = Br)", "note": "In the reference determinant of CCSD(T), ScCl2⁻ is a mixture of spins (⟨S²⟩ is 0.34, against 0.00 for a pure singlet), which makes CCSD(T) less sure.", "ωB97M-V": 2.77, "PBE0-D3(BJ)": 3.05, "r²SCAN-D4": 3.2, "B2GP-PLYP-D3(BJ)": 3.04, "CCSD(T)": 3.01}, {"member": "e⁻ + ScCl2I → ScCl2⁻ + I (X = I)", "note": "In the reference determinant of CCSD(T), ScCl2⁻ is a mixture of spins (⟨S²⟩ is 0.34, against 0.00 for a pure singlet), which makes CCSD(T) less sure.", "ωB97M-V": 1.94, "PBE0-D3(BJ)": 2.27, "r²SCAN-D4": 2.37, "B2GP-PLYP-D3(BJ)": 2.28, "CCSD(T)": 2.17}, {"member": "e⁻ + ScCl2(NCO) → ScCl2⁻ + NCO (X = NCO, isocyanato)", "note": "In the reference determinant of CCSD(T), ScCl2⁻ is a mixture of spins (⟨S²⟩ is 0.34, against 0.00 for a pure singlet), which makes CCSD(T) less sure.", "ωB97M-V": 3.56, "PBE0-D3(BJ)": 3.76, "r²SCAN-D4": 3.79, "B2GP-PLYP-D3(BJ)": 3.89, "CCSD(T)": 3.85}, {"member": "e⁻ + ScCl2(NHMe) → ScCl2⁻ + NHMe (X = NHMe, methylamido)", "note": "In the reference determinant of CCSD(T), ScCl2⁻ is a mixture of spins (⟨S²⟩ is 0.34, against 0.00 for a pure singlet), which makes CCSD(T) less sure.", "ωB97M-V": 2.47, "PBE0-D3(BJ)": 2.59, "r²SCAN-D4": 2.6, "B2GP-PLYP-D3(BJ)": 2.67, "CCSD(T)": 2.73}, {"member": "e⁻ + ScCl2(NHtBu) → ScCl2⁻ + NHtBu (X = NHtBu, tert-butylamido)", "note": "In the reference determinant of CCSD(T), ScCl2⁻ is a mixture of spins (⟨S²⟩ is 0.34, against 0.00 for a pure singlet), which makes CCSD(T) less sure.", "ωB97M-V": 2.56, "PBE0-D3(BJ)": 2.67, "r²SCAN-D4": 2.68, "B2GP-PLYP-D3(BJ)": 2.78, "CCSD(T)": 2.85}, {"member": "e⁻ + ScCl2(NMe2) → ScCl2⁻ + NMe2 (X = NMe2, dimethylamido)", "note": "In the reference determinant of CCSD(T), ScCl2⁻ is a mixture of spins (⟨S²⟩ is 0.34, against 0.00 for a pure singlet), which makes CCSD(T) less sure.", "ωB97M-V": 2.25, "PBE0-D3(BJ)": 2.38, "r²SCAN-D4": 2.38, "B2GP-PLYP-D3(BJ)": 2.49, "CCSD(T)": 2.56}, {"member": "e⁻ + ScCl2(NEtMe) → ScCl2⁻ + NEtMe (X = NEtMe, ethylmethylamido)", "note": "In the reference determinant of CCSD(T), ScCl2⁻ is a mixture of spins (⟨S²⟩ is 0.34, against 0.00 for a pure singlet), which makes CCSD(T) less sure.", "ωB97M-V": 2.21, "PBE0-D3(BJ)": 2.34, "r²SCAN-D4": 2.34, "B2GP-PLYP-D3(BJ)": 2.46, "CCSD(T)": 2.54}, {"member": "e⁻ + ScCl2(NEt2) → ScCl2⁻ + NEt2 (X = NEt2, diethylamido)", "note": "ScCl2(NEt2) has 1 further Sc–C contact at a bonding distance (2.62 Å). ωB97M-V is 0.39 eV from CCSD(T) for this value, so the main value is unsure. In the reference determinant of CCSD(T), ScCl2⁻ is a mixture of spins (⟨S²⟩ is 0.34, against 0.00 for a pure singlet), which makes CCSD(T) less sure.", "ωB97M-V": 2.24, "PBE0-D3(BJ)": 2.38, "r²SCAN-D4": 2.36, "B2GP-PLYP-D3(BJ)": 2.52, "CCSD(T)": 2.63}, {"member": "e⁻ + ScCl2(NiPr2) → ScCl2⁻ + NiPr2 (X = NiPr2, diisopropylamido)", "note": "ScCl2(NiPr2) has 2 further Sc–C contacts at a bonding distance (2.78, 2.79 Å).", "ωB97M-V": 2.38, "PBE0-D3(BJ)": 2.51, "r²SCAN-D4": 2.48, "B2GP-PLYP-D3(BJ)": 2.65}, {"member": "e⁻ + ScCl2(OMe) → ScCl2⁻ + OCH3 (X = OMe, methoxo)", "note": "In the reference determinant of CCSD(T), ScCl2⁻ is a mixture of spins (⟨S²⟩ is 0.34, against 0.00 for a pure singlet), which makes CCSD(T) less sure.", "ωB97M-V": 3.4, "PBE0-D3(BJ)": 3.48, "r²SCAN-D4": 3.55, "B2GP-PLYP-D3(BJ)": 3.68, "CCSD(T)": 3.75}, {"member": "e⁻ + ScCl2(OEt) → ScCl2⁻ + OEt (X = OEt, ethoxo)", "note": "ωB97M-V is 0.38 eV from CCSD(T) for this value, so the main value is unsure. In the reference determinant of CCSD(T), ScCl2⁻ is a mixture of spins (⟨S²⟩ is 0.34, against 0.00 for a pure singlet), which makes CCSD(T) less sure. Its own record has more doubts.", "ωB97M-V": 3.39, "PBE0-D3(BJ)": 3.46, "r²SCAN-D4": 3.53, "B2GP-PLYP-D3(BJ)": 3.68, "CCSD(T)": 3.77}, {"member": "e⁻ + ScCl2(OiPr) → ScCl2⁻ + OiPr (X = OiPr, isopropoxo)", "note": "ωB97M-V is 0.37 eV from CCSD(T) for this value, so the main value is unsure. In the reference determinant of CCSD(T), ScCl2⁻ is a mixture of spins (⟨S²⟩ is 0.34, against 0.00 for a pure singlet), which makes CCSD(T) less sure.", "ωB97M-V": 3.5, "PBE0-D3(BJ)": 3.58, "r²SCAN-D4": 3.64, "B2GP-PLYP-D3(BJ)": 3.79, "CCSD(T)": 3.87}, {"member": "e⁻ + ScCl2(OtBu) → ScCl2⁻ + OtBu (X = OtBu, tert-butoxo)", "note": "ωB97M-V is 0.38 eV from CCSD(T) for this value, so the main value is unsure. In the reference determinant of CCSD(T), ScCl2⁻ is a mixture of spins (⟨S²⟩ is 0.34, against 0.00 for a pure singlet), which makes CCSD(T) less sure.", "ωB97M-V": 3.55, "PBE0-D3(BJ)": 3.63, "r²SCAN-D4": 3.68, "B2GP-PLYP-D3(BJ)": 3.85, "CCSD(T)": 3.93}, {"member": "e⁻ + ScCl2(OSiMe3) → ScCl2⁻ + OSiMe3 (X = OSiMe3, trimethylsiloxo)", "note": "ωB97M-V is 0.37 eV from CCSD(T) for this value, so the main value is unsure. In the reference determinant of CCSD(T), ScCl2⁻ is a mixture of spins (⟨S²⟩ is 0.34, against 0.00 for a pure singlet), which makes CCSD(T) less sure.", "ωB97M-V": 4.18, "PBE0-D3(BJ)": 4.26, "r²SCAN-D4": 4.31, "B2GP-PLYP-D3(BJ)": 4.48, "CCSD(T)": 4.55}, {"member": "e⁻ + ScCl2(SH) → ScCl2⁻ + SH (X = SH, sulfanyl)", "note": "In the reference determinant of CCSD(T), ScCl2⁻ is a mixture of spins (⟨S²⟩ is 0.34, against 0.00 for a pure singlet), which makes CCSD(T) less sure.", "ωB97M-V": 2.3, "PBE0-D3(BJ)": 2.5, "r²SCAN-D4": 2.58, "B2GP-PLYP-D3(BJ)": 2.48, "CCSD(T)": 2.48}, {"member": "e⁻ + ScCl2(SMe) → ScCl2⁻ + SMe (X = SMe, methanethiolato)", "note": "In the reference determinant of CCSD(T), ScCl2⁻ is a mixture of spins (⟨S²⟩ is 0.34, against 0.00 for a pure singlet), which makes CCSD(T) less sure.", "ωB97M-V": 2.04, "PBE0-D3(BJ)": 2.24, "r²SCAN-D4": 2.32, "B2GP-PLYP-D3(BJ)": 2.26, "CCSD(T)": 2.26}], "agreement": {"margin": 0.05, "all methods": {"on_each_member's_sign": {"agree": 26, "disagree": 0}, "on_each_pair's_order": {"agree": 295, "disagree": 8, "too_close_to_tell": 22}}, "PBE0-D3(BJ) against ωB97M-V": {"on_each_member's_sign": {"agree": 26, "disagree": 0}, "on_each_pair's_order": {"agree": 311, "disagree": 0, "too_close_to_tell": 14}, "mean_difference": 0.131, "mean_absolute_difference_as_percent_of_the_mean_size": 5.4, "mean_absolute_difference_in_changes_between_members_as_percent_of_their_mean_size": 5.5}, "r²SCAN-D4 against ωB97M-V": {"on_each_member's_sign": {"agree": 26, "disagree": 0}, "on_each_pair's_order": {"agree": 306, "disagree": 1, "too_close_to_tell": 18}, "mean_difference": 0.168, "mean_absolute_difference_as_percent_of_the_mean_size": 6.9, "mean_absolute_difference_in_changes_between_members_as_percent_of_their_mean_size": 8.6}, "B2GP-PLYP-D3(BJ) against ωB97M-V": {"on_each_member's_sign": {"agree": 26, "disagree": 0}, "on_each_pair's_order": {"agree": 305, "disagree": 0, "too_close_to_tell": 20}, "mean_difference": 0.212, "mean_absolute_difference_as_percent_of_the_mean_size": 8.7, "mean_absolute_difference_in_changes_between_members_as_percent_of_their_mean_size": 7.7}, "CCSD(T) against ωB97M-V": {"on_each_member's_sign": {"agree": 25, "disagree": 0}, "on_each_pair's_order": {"agree": 279, "disagree": 3, "too_close_to_tell": 18}, "mean_difference": 0.263, "mean_absolute_difference_as_percent_of_the_mean_size": 10.8, "mean_absolute_difference_in_changes_between_members_as_percent_of_their_mean_size": 7.5}}}]}